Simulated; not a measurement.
{"formula": "GaSnMoO6", "space_group": "P4_2nm", "property": "electric field gradients and quadrupole couplings", "method": {"name": "r²SCAN+U (U = 2.7 eV on Mo)", "program": "dft", "known_error": "In our tests on 74 crystals, none a known magnet or with a U, 83 quadrupole couplings lay typically 10% from the measured ones, but small ones can be far off, and in four salts with nearly degenerate d orbitals Fe's Mössbauer splittings were mostly 1.6 to 3 times too large."}, "notes": ["The gradients are for atoms at rest. Vzz is the tensor's principal value of largest size. A coupling is the size of eQVzz/h, for the isotope's tabulated quadrupole moment Q (Stone, IAEA, INDC(NDS)-0833, 2021). A site's number counts its element's sites in the structure's order.", "Spin–orbit coupling is left out, which can move the gradients at and beside Sn. In our tests it moved some heavy elements' by next to nothing, and Bi's in Bi₂Se₃ by over half.", "The gradients are those of the magnetic state, whose order, uneven filling of the orbitals or slight distortion can give a site a gradient or an asymmetry that the structure's symmetry forbids. Where it makes a site's atoms differ, the largest is given. An NQR line leaves out the hyperfine field of that order, which would split it.", "The remaining notes are on the crystal's structure and ground state.", "The gap in r²SCAN+U may be too narrow, but a U on Mo or W can also open a gap in a crystal that is really a metal.", "r²SCAN+U can choose the wrong magnetic order, or give one to a crystal that really has none.", "A U can give moments to a compound with one d electron that really has none, as it does the metal SrVO₃, and VO₂, whose ions really pair."], "caution": "Some of these results are doubtful; see the notes after them.", "values": {"sites": {"Ga": {"Vzz_1e21_V_per_m2": 3.27, "asymmetry": 0.6, "Vzz_axis": "at right angles to c", "isotope": "69Ga", "quadrupole_coupling_size_MHz": 13.5, "highest_NQR_line_MHz": 7.16}, "Sn": {"Vzz_1e21_V_per_m2": 7.31, "asymmetry": 0.43}, "Mo": {"Vzz_1e21_V_per_m2": 9.24, "asymmetry": 0.82, "isotope": "95Mo", "quadrupole_coupling_size_MHz": 4.92, "highest_NQR_line_MHz": 1.34}, "O1": {"Vzz_1e21_V_per_m2": -5.56, "asymmetry": 0.59, "isotope": "17O", "quadrupole_coupling_size_MHz": 3.44, "highest_NQR_line_MHz": 0.974}, "O2": {"Vzz_1e21_V_per_m2": -6.21, "asymmetry": 0.28, "isotope": "17O", "quadrupole_coupling_size_MHz": 3.84, "highest_NQR_line_MHz": 1.14}, "O3": {"Vzz_1e21_V_per_m2": -5.84, "asymmetry": 0.3, "isotope": "17O", "quadrupole_coupling_size_MHz": 3.62, "highest_NQR_line_MHz": 1.07}}}, "structure": {"cell": {"a": 4.612, "c": 9.358}, "sites": [["Ga", "2a", 0, 0, 0], ["Sn", "2a", 0, 0, 0.334], ["Mo", "2a", 0, 0, 0.6672], ["O", "4c", 0.1885, 0.1885, 0.8338], ["O", "4c", 0.1989, 0.1989, 0.5057], ["O", "4c", 0.2032, 0.2032, 0.163]], "relaxed_in": "r²SCAN+U (U = 2.7 eV on Mo)", "starting_structure": "a calculated one from the Alexandria database"}, "ground_state": {"method": "r²SCAN+U", "program": "dft", "energy_above_hull_meV_per_atom": 14, "magnetic_order": "antiferromagnetic"}, "notes_on_the_results": {"notes": ["By Löwdin's projections, Ga's p orbital along the axis of Vzz holds 0.40 electrons, and the two across it 0.44 each on average. These counts move charge from anions to cations, so they compare only between sites with like neighbours, and to about 0.03 electron. In our tests an imbalance of under 0.2 electron followed the gradient poorly.", "Where the asymmetry is near 1, Vzz's sign and axis say little.", "The remaining notes are on the crystal's structure and ground state.", "The electrons with a U may settle in several states, and this is the lowest that a search found in this cell."]}, "run_times": {"this_property": ["r²SCAN+U single point with electric field gradients (18 atoms, 192 k-points, spin-polarised): 31 s on 16 vCPUs (AMD EPYC).", "r²SCAN+U single point (18 atoms, 192 k-points, spin-polarised): 43 s on 16 vCPUs (AMD EPYC).", "Together these used 20 vCPU-minutes."]}}